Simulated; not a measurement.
{"formula": "SrAl2Sb2O7", "space_group": "R32", "property": "band gap under pressure", "method": {"name": "r²SCAN, from cells of slightly less and more volume with the shape and atoms relaxed, at 0 K", "program": "dft", "known_error": "In our tests of r²SCAN on nine mostly stiff crystals without moments, the gap's dE/d ln V was on average 1.0 eV from the measured one and its dE/dP 7 meV per GPa, though a soft crystal's error per GPa can be many times that."}, "notes": ["The slopes leave out spin–orbit coupling, which can change them.", "The remaining notes are on the crystal's structure and ground state.", "The gap in r²SCAN is typically 20 to 30% too narrow, by our tests."], "structure": {"cell": {"a": 5.36, "c": 23.355}, "sites": [["Sr", "3a", 0, 0, 0], ["Al", "6c", 0, 0, 0.4263], ["Sb", "6c", 0, 0, 0.2214], ["O", "3b", 0, 0, 0.5], ["O", "18f", -0.0002, 0.613, 0.0672]], "relaxed_in": "r²SCAN", "starting_structure": "a calculated one, made by putting other elements into a structure from the Materials Project or the Crystallography Open Database and relaxing it with the learned potential PET-OMat"}, "values": {"gap_slope_with_pressure_meV_per_GPa": -45.0, "gap_slope_with_log_volume_eV": 2.84, "least_direct_gap_slope_with_log_volume_eV": 1.34, "hydrostatic_bulk_modulus_GPa": 63.2}, "ground_state": {"method": "r²SCAN", "program": "dft", "energy_above_hull_meV_per_atom": 25, "band_gap_eV": 3.73, "band_gap_with_spin_orbit_eV": 3.72, "magnetic_order": "none"}, "notes_on_the_results": {"notes": ["With 2% less and more volume (steps of 0.02 in ln V), and the shape and atoms relaxed, the pressure changes by +1.32 and −1.21 GPa, which is a bulk modulus of 63.2 GPa. Each 1% of volume changes a by 0.26% and c by 0.49%.", "The r²SCAN gap changes by −59 meV when squeezed and by +55 meV when stretched, so dE/d ln V is 2.84 eV and dE/dP is −45.0 meV per GPa.", "The least direct gap changes by −28 meV when squeezed and by +25 meV when stretched, so its dE/d ln V is 1.34 eV and its dE/dP is −21.2 meV per GPa."]}, "run_times": {"this_property": ["r²SCAN relaxation in a fixed cell, 5 runs (12 atoms, 196 k-points): from 8 s (1 step) to 15 s (5 steps) on 16 vCPUs (AMD EPYC), summing to 58 s.", "r²SCAN single point with band energies, 3 runs (12 atoms, 49 k-points, bands at 29 k-points): 13 to 14 s each on 4 vCPUs (AMD EPYC), summing to 40 s.", "Together these used 18 vCPU-minutes."]}}